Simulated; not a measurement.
{"formula": "Ba2N", "space_group": "C2/m", "property": "relaxed structure and formation energy", "method": {"name": "r²SCAN+rVV10", "program": "dft", "known_error": "On layered crystals in our tests, it missed measured formation enthalpies by 0.08 eV per atom and volumes by 1.9% on average. Its competing phases and elements may have used any of our builds. Put on one zero, their energies agreed within 0.13 meV per atom in nine of ten, but about one magnetic run in fifty ended in another state."}, "notes": ["A learned potential took the relaxation's first steps, and DFT finished it. No distortion of lower symmetry was looked for, except any that an order of spins or orbitals brings, so the crystal may be unstable against one.", "The states at the Fermi level are averaged over about 0.1 eV.", "The formation energy is relative to bcc Ba and N₂ molecules."], "caution": "Some of these results are doubtful; see the notes after them.", "values": {"formation_energy_eV_per_atom": -0.644, "cohesive_energy_eV_per_atom": 3.73, "band_gap_eV": 0.0, "states_at_fermi_level_per_eV_per_atom": 0.23, "unenhanced_sommerfeld_coefficient_mJ_per_K2_per_mol_of_atoms": 0.53, "density_g_per_cm3": 4.67, "volume_Å3_per_atom": 34.2, "magnetic_order": "antiferromagnetic", "kind_of_order_is_decided_in_this_method": true, "net_moment_μB_per_formula_unit": 0.0, "dimensions_of_bonding": 2, "is_polar": false, "nearest_neighbours_Å": {"Ba–N": 2.7}, "neighbours": {"Ba": "3 N (1 at 2.70 and 2 at 2.77 Å) [BaN₃, with angles of 93 and 94°]", "N": "6 Ba (2 at 2.70 and 4 at 2.77 Å) [NBa₆ octahedron, angles 86 to 94°]"}, "shortest_distances_of_other_pairs_Å": {"Ba–Ba": 3.76}, "energy_above_hull_meV_per_atom": null}, "measured": ["The calculation began from the structure of COD 8102920 (Zeitschrift für Kristallographie - New Crystal Structures 220, 519, 2005).", "Measured on Ba2N (R-3m): band gap 0 eV (metallic, no gap).", "Measured on Ba2N (R-3m): volume 35.03 Å³/atom (293 K, diffraction)."], "structure": {"cell": {"a": 6.827, "b": 4.038, "c": 8.175, "beta": 114.41}, "sites": [["Ba", "4i", 0.2305, 0, 0.7996], ["N", "2a", 0, 0, 0]], "relaxed_in": "r²SCAN+rVV10", "before_relaxation": {"source": "a measured one from the Crystallography Open Database", "space_group": "R-3m", "cell": {"a": 4.029, "c": 22.425}, "sites": [["Ba", "6c", 0, 0, 0.2665], ["N", "3a", 0, 0, 0]]}}, "notes_on_the_results": {"notes": ["The energy above the hull has no value, since the competing phases weren't searched for spins that no one atom holds, which could lower them too. Nor were the elements, so the formation energy may be too low.", "The crystal's relaxation began in space group R-3m with 3 atoms in the primitive cell, and didn't keep that symmetry.", "Through its 3 N, Ba shares edges with 3 Ba, and corners with 9 Ba (Ba–N–Ba 93 to 180°).", "The strongest bonds, judged by their lengths, form layers, and the shortest contact between those is Ba–Ba at 4.60 Å.", "The spin density's absolute value adds up to 0.56 μB per formula unit, and the moments within atomic spheres, without their signs, to 0.08. Before it's relaxed, this state lies 4.5 meV per atom below the one without spin, and 4.8 on a finer k-mesh. Another pattern of the spins is too close in energy to rank, so the pattern is in doubt, and with it the bands near the Fermi level. DFT often gives a metal weak moments that the real one lacks, so this one's may not be real.", "It has no gap, as the valence and conduction bands overlap, by at least 0.38 eV.", "The Ba–Ba contact of 4.60 Å isn't counted as a bond, but is at most 5% longer than the bonds in Ba metal, so the crystal's bonding may well be three-dimensional after all."]}, "run_times": {"relaxation_and_ground_state": ["r²SCAN+rVV10 single point, 24 runs: from 6 s (3 atoms, 392 k-points, light settings) to 4.8 min (6 atoms, 1,568 k-points, spin-polarised) on 4 vCPUs, summing to 13 min.", "r²SCAN+rVV10 single point, 2 runs (6 atoms, spin-polarised): 62 s (2,662 k-points) and 1.8 min (3,136 k-points) on 16 vCPUs (Intel Xeon).", "r²SCAN+rVV10 relaxation, 3 runs: from 12 s (3 atoms, 400 k-points, 6 steps) to 3.5 min (6 atoms, 200 k-points, spin-polarised, 11 steps) on 4 vCPUs, summing to 4.6 min.", "r²SCAN+rVV10 relaxation (3 atoms, 2,646 k-points, 5 steps): 15 s on 16 vCPUs (AMD EPYC).", "r²SCAN+rVV10 single point with band energies (6 atoms, 1,568 k-points, bands at 302 k-points, spin-polarised): 37 s on 16 vCPUs (Intel Xeon).", "r²SCAN+rVV10 single point with band energies (6 atoms, 1,568 k-points, bands at 20 k-points, spin-polarised): 87 s on 4 vCPUs (Intel Xeon).", "Together these used 2.3 vCPU-hours."]}}